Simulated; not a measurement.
{"formula": "Sc2Ti2O7", "space_group": "C2/m", "property": "electric field gradients and quadrupole couplings", "method": {"name": "r²SCAN", "program": "dft", "known_error": "In our tests on 74 crystals, 83 quadrupole couplings of various elements lay typically 10% from the measured ones, and within 25% four times in five, though small ones can be far off."}, "notes": ["The gradients are for atoms at rest. Vzz is the tensor's principal value of largest size. A coupling is the size of eQVzz/h, for the isotope's tabulated quadrupole moment Q (Stone, IAEA, INDC(NDS)-0833, 2021). A site's number counts its element's sites in the structure's order.", "The remaining notes are on the crystal's structure and ground state.", "In a wide-gap oxide of Ti, V, Nb, Ta, Mo or W, the gap in r²SCAN is typically 0 to 15% below the measured edge of absorption, by our tests."], "caution": "Some of these results are doubtful; see the notes after them.", "values": {"sites": {"Sc": {"Vzz_1e21_V_per_m2": -2.49, "asymmetry": 0.84, "Vzz_axis": "at 42° to its shortest bond (to O)", "isotope": "45Sc", "quadrupole_coupling_size_MHz": 13.2, "highest_NQR_line_MHz": 2.62}, "Ti": {"Vzz_1e21_V_per_m2": -1.07, "asymmetry": 0.07, "isotope": "49Ti", "quadrupole_coupling_size_MHz": 6.4, "highest_NQR_line_MHz": 1.37}, "O1": {"Vzz_1e21_V_per_m2": 0.53, "asymmetry": 0.73, "isotope": "17O", "quadrupole_coupling_size_MHz": 0.33, "highest_NQR_line_MHz": 0.091}, "O2": {"Vzz_1e21_V_per_m2": 1.48, "asymmetry": 0.72, "isotope": "17O", "quadrupole_coupling_size_MHz": 0.918, "highest_NQR_line_MHz": 0.255}, "O3": {"Vzz_1e21_V_per_m2": 0.9, "asymmetry": 0.89, "isotope": "17O", "quadrupole_coupling_size_MHz": 0.556, "highest_NQR_line_MHz": 0.15}}}, "structure": {"cell": {"a": 6.365, "b": 8.891, "c": 5.171, "beta": 100.38}, "sites": [["Sc", "4g", 0, 0.3126, 0], ["Ti", "4i", 0.2541, 0, 0.395], ["O", "2c", 0, 0, 0.5], ["O", "4i", 0.4318, 0, 0.7314], ["O", "8j", 0.2288, 0.1724, 0.1996]], "relaxed_in": "r²SCAN", "starting_structure": "a calculated one from the Materials Project"}, "ground_state": {"method": "r²SCAN", "program": "dft", "energy_above_hull_meV_per_atom": 10, "magnetic_order": "none"}, "notes_on_the_results": {"notes": ["Where the asymmetry is near 1, Vzz's sign and axis say little."]}, "run_times": {"this_property": ["r²SCAN single point with electric field gradients (11 atoms, 288 k-points): 9 s on 4 vCPUs (AMD EPYC)."]}}